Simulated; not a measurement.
{"formula": "Ca2Si", "space_group": "Pnma", "property": "spin–orbit splittings at the band edges", "method": {"name": "r²SCAN with spin–orbit coupling", "program": "dft", "known_error": "In our tests on 11 semiconductors with no atom heavier than tellurium, r²SCAN's split-off energies were typically 5% under the measured ones (in Carrier and Wei, arXiv:cond-mat/0403409), while its gaps are usually too narrow, and its spin splittings have had only one test against measurement (Sakano et al., arXiv:1205.3005)."}, "notes": ["The bands, and so the gap, were made self-consistent with spin–orbit coupling, with no atom moved.", "The crystal has an inversion, which with time reversal keeps every level twofold, so no band's spins are split."], "structure": {"cell": {"a": 7.617, "b": 4.815, "c": 9.011}, "sites": [["Ca", "4c", 0.0192, 0.25, 0.1776], ["Ca", "4c", 0.1538, 0.25, 0.575], ["Si", "4c", 0.2533, 0.25, 0.8957]], "relaxed_in": "r²SCAN", "starting_structure": "a calculated one from the Materials Project"}, "values": {"r²SCAN_gap_without_the_coupling_eV": 0.53, "r²SCAN_gap_with_the_coupling_eV": 0.53, "valence_top_at": "Γ", "conduction_bottom_at": "Γ", "valence_spin_splitting_meV": 0, "valence_spin_splitting_coefficient_α_eV_Å": 0, "conduction_spin_splitting_meV": 0, "conduction_spin_splitting_coefficient_α_eV_Å": 0}, "measured": ["Measured: band gap 0.9 eV (298 K).", "Measured: band gap 0.9 eV (298 K, from conductivity slope or optical absorption edge, not stated which)."], "ground_state": {"method": "r²SCAN", "program": "dft", "energy_above_hull_meV_per_atom": 0, "magnetic_order": "none"}, "notes_on_the_results": {"notes": ["Without the coupling, neither edge is a threefold level that lies clear of the other bands, so no split-off energy is given.", "The remaining notes are on the crystal's structure and ground state.", "At its size, the gap in r²SCAN is typically 20 to 40% too narrow, by our tests, and can be under half the real one."]}, "run_times": {"this_property": ["r²SCAN+SOC single point with band energies (12 atoms, 54 k-points, with a search for the band edges): 2.8 min on 16 vCPUs (AMD EPYC)."]}}